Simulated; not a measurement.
{"formula": "Ag3Sc3HfS8", "space_group": "C2/m", "property": "electric field gradients and quadrupole couplings", "method": {"name": "r²SCAN", "program": "dft", "known_error": "In our tests on 74 crystals, 83 quadrupole couplings of various elements lay typically 10% from the measured ones, and within 25% four times in five, though small ones can be far off."}, "notes": ["The gradients are for atoms at rest. Vzz is the tensor's principal value of largest size. A coupling is the size of eQVzz/h, for the isotope's tabulated quadrupole moment Q (Stone, IAEA, INDC(NDS)-0833, 2021). A site's number counts its element's sites in the structure's order.", "Spin–orbit coupling is left out, which can move the gradients at and beside Hf. In our tests it moved some heavy elements' by next to nothing, and Bi's in Bi₂Se₃ by over half.", "The remaining notes are on the crystal's structure and ground state.", "r²SCAN puts Cu's and Ag's filled d levels too high, so such a compound's gap is typically 0.6 to 1.1 eV too narrow, and can close."], "caution": "The crystal's structure or ground state is in some doubt; see the notes after the results.", "values": {"sites": {"Ag1": {"Vzz_1e21_V_per_m2": -11.9, "asymmetry": 0.28}, "Ag2": {"Vzz_1e21_V_per_m2": -11.9, "asymmetry": 0.42}, "Sc1": {"Vzz_1e21_V_per_m2": 0.95, "asymmetry": 0.21, "Vzz_axis": "at 14° to its shortest bond (to S)", "isotope": "45Sc", "quadrupole_coupling_size_MHz": 5.05, "highest_NQR_line_MHz": 1.08}, "Sc2": {"Vzz_1e21_V_per_m2": 1.56, "asymmetry": 0.27, "Vzz_axis": "along c (towards a neighbouring S)", "isotope": "45Sc", "quadrupole_coupling_size_MHz": 8.28, "highest_NQR_line_MHz": 1.76}, "Hf": {"Vzz_1e21_V_per_m2": -5.15, "asymmetry": 0.5, "isotope": "177Hf", "quadrupole_coupling_size_MHz": 420, "highest_NQR_line_MHz": 87.6}, "S1": {"Vzz_1e21_V_per_m2": 3.19, "asymmetry": 0.47, "isotope": "33S", "quadrupole_coupling_size_MHz": 5.35, "highest_NQR_line_MHz": 2.77}, "S2": {"Vzz_1e21_V_per_m2": 1.53, "asymmetry": 0.75, "isotope": "33S", "quadrupole_coupling_size_MHz": 2.57, "highest_NQR_line_MHz": 1.4}, "S3": {"Vzz_1e21_V_per_m2": 2.88, "asymmetry": 0.4, "isotope": "33S", "quadrupole_coupling_size_MHz": 4.83, "highest_NQR_line_MHz": 2.48}}}, "structure": {"cell": {"a": 13.014, "b": 7.448, "c": 10.083, "beta": 139.42}, "sites": [["Ag", "2a", 0, 0, 0], ["Ag", "4e", 0.25, 0.25, 0], ["Sc", "2c", 0, 0, 0.5], ["Sc", "4f", 0.25, 0.25, 0.5], ["Hf", "2d", 0, 0.5, 0.5], ["S", "4i", 0.0383, 0, 0.2832], ["S", "4i", 0.4615, 0, 0.7126], ["S", "8j", 0.2102, 0.2523, 0.7164]], "relaxed_in": "r²SCAN", "starting_structure": "a calculated one from the Alexandria database"}, "ground_state": {"method": "r²SCAN", "program": "dft", "energy_above_hull_meV_per_atom": 39, "magnetic_order": "none"}, "notes_on_the_results": {"notes": ["The remaining notes are on the crystal's structure and ground state.", "The crystal's relaxation moved far from the starting structure."]}, "run_times": {"this_property": ["r²SCAN single point with electric field gradients (15 atoms, 5×5×5 k-mesh): 10 s on 16 vCPUs (AMD EPYC)."]}}